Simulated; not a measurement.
{"series": "the step X• + H₂ → X–H + H (X is the site's own atom), at the dangling bonds in a stack of Al₂O₃ on cation-terminated In₀.₅Ga₀.₅As(001)", "what_changes": "the site", "about": "These values are gathered from the members' own records, and the series may have further members that aren't given here. A pair of members is compared in the methods that have both. The methods disagree on it if two put it in opposite orders, each by more than any stated margin, and it's otherwise too close to tell if one is within that margin. Signs are counted likewise. A percentage is null where the mean size is within the margin. Agreement between methods doesn't show that they're right.", "quantities": [{"quantity": "the top's height over the separated reactants, with the site neutral, any molecule in the gas and any carrier at the band edge of In₀.₅Ga₀.₅As, in eV", "methods_and_checks": ["Plane-wave PAW DFT, with waves that fade out about a cutoff of 510 eV and end at 561, the one k-point (¼, ¼, ¼) and 0.01 eV of Gaussian smearing. A learned potential proposed each route, and r²SCAN and HSE06 each relaxed its ends and its elastic band, unless a member's note says otherwise. The other hybrids are single points on HSE06's path, and the other functionals on r²SCAN's. Each member has its own lowest route, so the partner atoms can differ, as well as what the series changes. A route has a start and an end. Each is this route's own local minimum, with the reactants or the products side by side, and their lowest form can lie well under it. A site alone was relaxed once from the clean stack's structure, with no search for lower forms. Against 10 measured activation energies of H₂'s reaction with dangling bonds and of the H's loss, with zero-point terms, HSE06 was 0.35 eV off on average (16% of their size). That missed our marks, but beat predicting no change between like cases. The others' mean misses were: HISS 0.36 eV (17%), r²SCAN 0.39 eV (18%). At the Si and Ge of a channel, its barriers counted from H₂ in the gas were on average 0.33 eV too low (21%), and its energies to free an H atom 0.48 eV too high (18%). Some of the measured barriers count from H₂ dissolved in the oxide, which could move that first error by 0.1 eV (6%) either way. Those are all in Si, SiGe, SiC or SiO₂, and no other material's, passivant's or step's energy was checked. On Al₂O₃ on cation-terminated In₀.₅Ga₀.₅As(001): The disorder of so small a cell leaves a built-in field of about 0.5 V/nm in the film, in HSE06, which shifts its levels with depth."], "members": [{"member": "a dangling bond on Ga, backed by two As and one O, at H114, 0.5 Å into the In₀.₅Ga₀.₅As from interface 1, the upper cation-terminated (001) face of In₀.₅Ga₀.₅As under Al₂O₃", "note": "In HSE06 and r²SCAN the H that is given off ends bonded to As96, and not as a free atom. The two paths differ in whether O112–Al143 changes, so some of the functionals' spread may come from that.", "HSE06": 0.98, "HISS": 0.96, "LC-ωPBE": 0.97, "r²SCAN": 0.84, "r²SCAN+rVV10": 0.75, "RPBE": 1.14}, {"member": "a dangling bond on Ga, backed by two As and one O, at H122, 0.5 Å into the In₀.₅Ga₀.₅As from interface 2, the lower cation-terminated (001) face of In₀.₅Ga₀.₅As under Al₂O₃", "note": "In HSE06 and r²SCAN the H that is given off ends bonded to In5, and not as a free atom. In r²SCAN the end lies under 0.03 eV below the top, and so is hardly a minimum. The two paths differ in whether In5–As13 changes, so some of the functionals' spread may come from that.", "HSE06": 1.13, "HISS": 1.09, "LC-ωPBE": 1.01, "r²SCAN": 0.98, "r²SCAN+rVV10": 0.88, "RPBE": 1.4}], "agreement": {"margin": 0.05, "all methods": {"on_each_member's_sign": {"agree": 2, "disagree": 0}, "on_each_pair's_order": {"agree": 0, "disagree": 0, "too_close_to_tell": 1}}, "HISS against HSE06": {"on_each_member's_sign": {"agree": 2, "disagree": 0}, "on_each_pair's_order": {"agree": 1, "disagree": 0}, "mean_difference": -0.03, "mean_absolute_difference_as_percent_of_the_mean_size": 2.8, "mean_absolute_difference_in_changes_between_members_as_percent_of_their_mean_size": 13.3}, "LC-ωPBE against HSE06": {"on_each_member's_sign": {"agree": 2, "disagree": 0}, "on_each_pair's_order": {"agree": 0, "disagree": 0, "too_close_to_tell": 1}, "mean_difference": -0.065, "mean_absolute_difference_as_percent_of_the_mean_size": 6.2, "mean_absolute_difference_in_changes_between_members_as_percent_of_their_mean_size": 73.3}, "r²SCAN against HSE06": {"on_each_member's_sign": {"agree": 2, "disagree": 0}, "on_each_pair's_order": {"agree": 1, "disagree": 0}, "mean_difference": -0.145, "mean_absolute_difference_as_percent_of_the_mean_size": 13.7, "mean_absolute_difference_in_changes_between_members_as_percent_of_their_mean_size": 6.7}, "r²SCAN+rVV10 against HSE06": {"on_each_member's_sign": {"agree": 2, "disagree": 0}, "on_each_pair's_order": {"agree": 1, "disagree": 0}, "mean_difference": -0.24, "mean_absolute_difference_as_percent_of_the_mean_size": 22.7, "mean_absolute_difference_in_changes_between_members_as_percent_of_their_mean_size": 13.3}, "RPBE against HSE06": {"on_each_member's_sign": {"agree": 2, "disagree": 0}, "on_each_pair's_order": {"agree": 1, "disagree": 0}, "mean_difference": 0.215, "mean_absolute_difference_as_percent_of_the_mean_size": 20.4, "mean_absolute_difference_in_changes_between_members_as_percent_of_their_mean_size": 73.3}}}, {"quantity": "the reaction energy between the separated reactants and products, in eV", "methods_and_checks": ["Plane-wave PAW DFT, with waves that fade out about a cutoff of 510 eV and end at 561, the one k-point (¼, ¼, ¼) and 0.01 eV of Gaussian smearing. A learned potential proposed each route, and r²SCAN and HSE06 each relaxed its ends and its elastic band, unless a member's note says otherwise. The other hybrids are single points on HSE06's path, and the other functionals on r²SCAN's. Each member has its own lowest route, so the partner atoms can differ, as well as what the series changes. A route has a start and an end. Each is this route's own local minimum, with the reactants or the products side by side, and their lowest form can lie well under it. A site alone was relaxed once from the clean stack's structure, with no search for lower forms. Against 10 measured activation energies of H₂'s reaction with dangling bonds and of the H's loss, with zero-point terms, HSE06 was 0.35 eV off on average (16% of their size). That missed our marks, but beat predicting no change between like cases. The others' mean misses were: HISS 0.36 eV (17%), r²SCAN 0.39 eV (18%). At the Si and Ge of a channel, its barriers counted from H₂ in the gas were on average 0.33 eV too low (21%), and its energies to free an H atom 0.48 eV too high (18%). Some of the measured barriers count from H₂ dissolved in the oxide, which could move that first error by 0.1 eV (6%) either way. Those are all in Si, SiGe, SiC or SiO₂, and no other material's, passivant's or step's energy was checked. On Al₂O₃ on cation-terminated In₀.₅Ga₀.₅As(001): The disorder of so small a cell leaves a built-in field of about 0.5 V/nm in the film, in HSE06, which shifts its levels with depth."], "members": [{"member": "a dangling bond on Ga, backed by two As and one O, at H114, 0.5 Å into the In₀.₅Ga₀.₅As from interface 1, the upper cation-terminated (001) face of In₀.₅Ga₀.₅As under Al₂O₃", "note": "In HSE06 and r²SCAN the H that is given off ends bonded to As96, and not as a free atom. The two paths differ in whether O112–Al143 changes, so some of the functionals' spread may come from that.", "HSE06": 1.47, "HISS": 1.35, "LC-ωPBE": 1.2, "r²SCAN": 1.56, "r²SCAN+rVV10": 1.53, "RPBE": 1.76}, {"member": "a dangling bond on Ga, backed by two As and one O, at H122, 0.5 Å into the In₀.₅Ga₀.₅As from interface 2, the lower cation-terminated (001) face of In₀.₅Ga₀.₅As under Al₂O₃", "note": "In HSE06 and r²SCAN the H that is given off ends bonded to In5, and not as a free atom. In r²SCAN the end lies under 0.03 eV below the top, and so is hardly a minimum. The two paths differ in whether In5–As13 changes, so some of the functionals' spread may come from that.", "HSE06": 1.54, "HISS": 1.38, "LC-ωPBE": 1.19, "r²SCAN": 1.65, "r²SCAN+rVV10": 1.62, "RPBE": 1.92}], "agreement": {"margin": 0.05, "all methods": {"on_each_member's_sign": {"agree": 2, "disagree": 0}, "on_each_pair's_order": {"agree": 0, "disagree": 0, "too_close_to_tell": 1}}, "HISS against HSE06": {"on_each_member's_sign": {"agree": 2, "disagree": 0}, "on_each_pair's_order": {"agree": 0, "disagree": 0, "too_close_to_tell": 1}, "mean_difference": -0.14, "mean_absolute_difference_as_percent_of_the_mean_size": 9.3, "mean_absolute_difference_in_changes_between_members_as_percent_of_their_mean_size": 57.1}, "LC-ωPBE against HSE06": {"on_each_member's_sign": {"agree": 2, "disagree": 0}, "on_each_pair's_order": {"agree": 0, "disagree": 0, "too_close_to_tell": 1}, "mean_difference": -0.31, "mean_absolute_difference_as_percent_of_the_mean_size": 20.6, "mean_absolute_difference_in_changes_between_members_as_percent_of_their_mean_size": 114.3}, "r²SCAN against HSE06": {"on_each_member's_sign": {"agree": 2, "disagree": 0}, "on_each_pair's_order": {"agree": 1, "disagree": 0}, "mean_difference": 0.1, "mean_absolute_difference_as_percent_of_the_mean_size": 6.6, "mean_absolute_difference_in_changes_between_members_as_percent_of_their_mean_size": 28.6}, "r²SCAN+rVV10 against HSE06": {"on_each_member's_sign": {"agree": 2, "disagree": 0}, "on_each_pair's_order": {"agree": 1, "disagree": 0}, "mean_difference": 0.07, "mean_absolute_difference_as_percent_of_the_mean_size": 4.7, "mean_absolute_difference_in_changes_between_members_as_percent_of_their_mean_size": 28.6}, "RPBE against HSE06": {"on_each_member's_sign": {"agree": 2, "disagree": 0}, "on_each_pair's_order": {"agree": 1, "disagree": 0}, "mean_difference": 0.335, "mean_absolute_difference_as_percent_of_the_mean_size": 22.3, "mean_absolute_difference_in_changes_between_members_as_percent_of_their_mean_size": 128.6}}}]}